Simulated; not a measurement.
{"formula": "Ca2FeH6", "space_group": "Fm-3m", "property": "band gap", "method": {"name": "HSE06, without phonons or spin–orbit coupling, but for the values that name the coupling", "program": "dft", "known_error": "In our tests on eight compounds of Cr, Fe, Co or Ni without moments, HSE06's gap was always wider than the measured one, by 0.5 to 2.3 eV, about as much as it lay above plain r²SCAN's."}, "notes": ["If this gap lies between the filled and the empty d levels of Fe, HSE06 may overstate it, since in pyrite it sets such levels over 1 eV farther apart than GW does (Zhang and Jiang, 2021, Front. Chem. 9, 747972)."], "structure": {"cell": {"a": 6.981}, "sites": [["Ca", "8c", 0.25, 0.25, 0.25], ["Fe", "4a", 0, 0, 0], ["H", "24e", 0.2283, 0, 0]], "relaxed_in": "r²SCAN", "starting_structure": "a calculated one from the Materials Project"}, "values": {"band_gap_eV": 3.91, "gap_type": "direct", "valence_top_at": "X", "conduction_bottom_at": "X", "least_direct_gap_eV": 3.91, "band_gap_with_spin_orbit_eV": 3.89}, "ground_state": {"method": "r²SCAN", "program": "dft", "energy_above_hull_meV_per_atom": 0, "band_gap_eV": 2.05, "magnetic_order": "none"}, "notes_on_the_results": {"notes": ["The valence bands are as high at W, to within 0.01 eV.", "The gap with spin–orbit coupling is HSE06's, less the 0.02 eV that the coupling takes from the gap in r²SCAN on this structure."]}, "run_times": {"this_property": ["HSE06 single point with band energies (9 atoms, 5×5×5 k-mesh, bands at 3 k-points): 7 s on 16 vCPUs (Intel Xeon).", "r²SCAN+SOC single point with band energies (9 atoms, 5×5×5 k-mesh, with a search for the band edges over many further k-points): 5 s on 16 vCPUs (AMD EPYC).", "Together these used 3.2 vCPU-minutes.", "Of these, the runs added for a study of the band edges with spin–orbit coupling (methods run: r²SCAN+SOC) used 80 vCPU-seconds.", "A calculation may also rest on runs that weren't added for it."]}}